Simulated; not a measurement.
{"formula": "Ba4Au3", "space_group": "R-3m", "property": "plasma frequency and Fermi velocity", "method": {"name": "r²SCAN", "program": "The DFT code and BoltzTraP2 26.3.1", "known_error": "In our tests on 28 metals, its plasma frequencies missed the measured ones by 13% in the median and were mostly too high, most of all in the magnets Fe and FeSn, at 1.7 and 2.6 times the measured."}, "notes": ["BoltzTraP2 interpolated the bands from 663 irreducible k-points. The sums over the Fermi surface are at 300 K, without spin–orbit coupling. The plasma frequency is Drude's, unscreened. All electrons are taken to have one mean free path λ, which isn't calculated. Correlations that make electrons heavier are left out."], "values": {"plasma_frequency_eV": 2.71, "rms_fermi_velocity_1e5_m_per_s": 3.76, "resistivity_times_mean_free_path_1e-16_ohm_m2": 27.4, "lowest_plasma_frequency_eV": 2.65, "highest_plasma_frequency_eV": 2.74, "resistivity_times_mean_free_path_along_best_axis_1e-16_ohm_m2": 27.1, "resistivity_times_mean_free_path_along_worst_axis_1e-16_ohm_m2": 28.1}, "structure": {"cell": {"a": 5.624, "c": 27.855}, "sites": [["Ba", "6c", 0, 0, 0.1223], ["Ba", "6c", 0, 0, 0.3725], ["Au", "3a", 0, 0, 0], ["Au", "6c", 0, 0, 0.2456]], "relaxed_in": "r²SCAN", "starting_structure": "a calculated one from the Alexandria database"}, "ground_state": {"method": "r²SCAN", "program": "dft", "energy_above_hull_meV_per_atom": 20, "magnetic_order": "none"}, "notes_on_the_results": {"notes": ["The plasma frequency is 2.74 eV in the ab plane and 2.65 along c, with a root mean square of 2.71. On their own k-mesh, these sums have 0.73 states per eV and atom at the Fermi level.", "The resistivity times λ is 27.1 × 10⁻¹⁶ Ω m² in the ab plane and 28.1 along c, with a harmonic mean of 27.4."]}, "run_times": {"this_property": ["r²SCAN single point with band energies, 2 runs (7 atoms, 196 k-points): 17 s (bands at 42 k-points) and 25 s (bands at 98 k-points) on 4 vCPUs (AMD EPYC).", "r²SCAN single point with band energies, 5 runs (7 atoms, 196 k-points): from 7 s (bands at 266 k-points) to 14 s (bands at 320 k-points) on 16 vCPUs (AMD EPYC), summing to 55 s.", "BoltzTraP2, band interpolation and Boltzmann transport, 4 runs (7 atoms, 5 bands): from 3 s (42 irreducible k-points) to 4 s (663 irreducible k-points) on 4 vCPUs (Intel Xeon), summing to 13 s.", "Together these used 18 vCPU-minutes."]}}